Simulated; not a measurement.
{"formula": "HfNb2Te4Se2", "space_group": "P3m1", "property": "a calculation that gave no result", "of": {"calculation": "magnetocrystalline anisotropy", "settings": {"functional": "r2SCAN", "self-consistent": false}}, "method": {"name": "magnetocrystalline anisotropy, for the crystal as relaxed in r²SCAN+rVV10", "program": "dft"}, "notes": ["The remaining notes are on the crystal's structure and ground state.", "r²SCAN+rVV10 can give a metal moments that are too large, or that the real one lacks, and can choose the wrong order."], "caution": "The crystal's structure or ground state is in some doubt; see the notes after the results.", "structure": {"cell": {"a": 3.682, "c": 21.294}, "sites": [["Hf", "1a", 0, 0, 0], ["Nb", "1a", 0, 0, 0.3485], ["Nb", "1b", "1/3", "2/3", 0.6799], ["Te", "1a", 0, 0, 0.5939], ["Te", "1a", 0, 0, 0.7661], ["Te", "1b", "1/3", "2/3", 0.2622], ["Te", "1b", "1/3", "2/3", 0.4345], ["Se", "1b", "1/3", "2/3", 0.0778], ["Se", "1b", "1/3", "2/3", 0.9219]], "relaxed_in": "r²SCAN+rVV10", "starting_structure": "a calculated one from the Alexandria database"}, "ground_state": {"method": "r²SCAN+rVV10", "program": "dft", "energy_above_hull_meV_per_atom": 79, "magnetic_order": "ferromagnetic", "kind_of_order_is_decided_in_this_method": false}, "notes_on_the_results": {"notes": ["The anisotropy is not settled, since the spins' response to spin–orbit coupling could not be solved.", "The remaining notes are on the crystal's structure and ground state.", "The magnetic order is undecided, since the lowest states are too close to rank with confidence."]}, "run_times": {"this_calculation": ["r²SCAN single point with force-theorem magnetic anisotropy, stopped by an error (9 atoms, 200 k-points, spin-polarised): 45 s on 16 vCPUs (AMD EPYC)."]}}